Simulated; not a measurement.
{"film": "amorphous InGaZnO₄ of low density (4.75 g/cm³)", "defect": "an oxygen vacancy", "method": "Plane-wave PAW DFT in VASP 6.6.1, with the potentials In_d, Ga_d_GW, Zn, O and H, at 450 eV, in a periodic amorphous cell of about 72 metal atoms, made self-consistent at the one k-point (¼, ¼, ¼). Each run begins with a rough one in PBEsol, which in a charged cell gives a BRMIX warning, as it starts from neutral atoms. Every run is a single point at a structure that r²SCAN relaxed in our DFT code, in a cell that a learned potential had quenched. A defect's structure is a minimum from a search about one site. It needn't be the lowest there, nor its charge the stable one. The cell has one defect for about 100 O, and a uniform background cancels any charge. Its O are matched to the perfect film's by the least movement, which also names any vacant site, and a distance from the defect is from the nearest of that site and its H. The O K edge is the absorption of X-rays by one O's 1s electron, in the dipole approximation, as the mean of three polarisations. The cell is made self-consistent, without spin, with a whole 1s electron or half of one taken from that O and from the cell, in the meta-GGA r²SCAN or LAK. With that density held, the empty levels are found at four special k-points. A line's energy is its level, plus the cost in total energy of the whole hole in the same functional, plus one constant for each method, which puts crystalline ZnO's highest peak at 537.6 eV, the median of seven published spectra, which span 1.1 eV. Lines are Gaussians, 1 eV wide at half height, and there are no vibrations or excitations of a second electron. Everything is for 528 to 548 eV. The edge is where the cross-section first reaches 0.25 Mb, the mean energy is weighted by it, and a peak is a maximum that stands out by 3% of the highest. An initial-state shift is the depth of r²SCAN's 1s level with no hole, less the mean in the perfect cell. For that, the levels of the half of the atoms that lie furthest from the defect are aligned with the perfect cell's. The O is the hydroxyl's, or at a vacancy the one within 4 Å whose level the vacancy changes most, up or down. It's compared with the O at the same site of the perfect film. A film's spectrum would be the mean over all its O. In, Ga and Zn count as bonded to O within 2.65, 2.35 and 2.5 Å, and to H within 2.45, 2.2 and 2.25, and H to O within 1.3.", "film's_making": "The film is modelled by 8 cubic, periodic and stoichiometric cells of 168 atoms, with no surface and no hydrogen of their own. A learned potential cooled each from a melt, at 10 K/ps from 1,900 to 700 K, in a swollen box that it then released, which left it less dense, with wider voids. r²SCAN relaxed the cells to zero pressure, though a cube keeps a shear stress of about 1 GPa, and aged them: it put a vacancy (neutral, and +2) or a proton at each O, or a hydride beside each metal atom, relaxed, undid that and relaxed again, and kept any form that was over 0.04 eV lower with no O–O or metal–metal bond. A wider search can still find lower ones. A sputtered or ALD film isn't made so, and its structure may differ.", "known_errors": "At three sites in r²SCAN with a whole hole, a 3×3×3 mesh in place of the four k-points changed the cross-section by 1% on average, and moved the edge and peaks by at most 0.1 eV, though a faint peak can come or go. No larger cell was tried, and no second code has repeated a spectrum.", "lab_check": "Six measured peaks of crystalline β-Ga₂O₃, In₂O₃ and Mg(OH)₂ were compared with our nearest ones. On the scale that we had fixed beforehand, from the highest peaks of ZnO and MgO, r²SCAN's with a whole hole were 1.0 eV off on average, or 30% of the peaks' spacing, which misses our bar of 15%. That matched different peaks of MgO, so after seeing the spectra we set the scale here on ZnO alone. On it the miss is 0.5 eV (15%) with a whole hole in either functional, which is no fresh test. Half a hole does as well on the oxides, but gives no separate first peak in the hydroxide. The heights weren't checked, and we found no measured spectrum of a film like these or of a defect.", "series": "O K edges: oxygen vacancies in amorphous InGaZnO₄ of low density (4.75 g/cm³)", "cell": {"name": "cell 3, site 92", "atoms_with_no_defect": "In24 Ga24 Zn24 O96", "side_Å": 13.65, "film's_density_g/cm³": 4.75}, "charge": "0", "metals_about_the_vacant_site_in_the_perfect_film": "In3", "atoms_within_4_Å_of_the_defect_or_described_below,_by_their_numbers_in_this_cell,_xyz_in_Å": "the vacant site: 0.00 0.00 0.00; In 18: -0.65 1.79 0.34; In 23: -2.01 -0.62 -0.39; In 21: 0.81 -0.59 2.21; O 92: -1.27 -1.10 1.77; O 96: 0.49 1.44 2.16; O 125: 0.36 2.00 -1.71; O 93: 2.69 -1.09 1.49; Ga 32: -1.04 1.38 -2.81; O 97: -1.94 -2.72 -0.27; O 124: -2.22 -0.05 -2.52; O 147: 0.60 -2.83 2.11; Ga 44: -1.17 -3.11 1.39; O 129: -2.37 1.65 2.20; O 130: 2.96 2.20 0.81; Zn 71: -2.28 -0.13 3.06; O 128: -0.26 3.69 1.25", "about_this_form": ["The perfect film here is a lower form of the cell, to which the search for this defect led."], "O": "atom 130", "is": "the most changed O within 4 Å", "neighbours_(and_how_many_O_each_metal_has)": "Zn at 2.00 Å (4 O), In at 2.03 Å (6 O), In at 2.09 Å (5 O)", "from_the_defect_Å": 3.78, "in_the_perfect_film": "In at 2.14 Å (5 O), In at 2.16 Å (5 O), In at 2.18 Å (5 O), Zn at 2.29 Å (4 O)", "moved_from_there_Å": 0.3, "initial-state_shift_in_r²SCAN_eV": -0.81, "of_which_the_change_from_the_perfect_film_eV": -1.02, "absorption_in_the_perfect_film": {"cross-section_in_Mb_at_every_0.5_eV_from_528_eV": {"r²SCAN, whole hole": "0.00 0.00 0.00 0.00 0.00 0.03 0.09 0.20 0.47 0.87 1.06 1.01 0.99 0.98 0.93 0.81 0.66 0.57 0.53 0.53 0.60 0.69 0.70 0.60 0.46 0.36 0.35 0.39 0.39 0.33 0.32 0.34 0.32 0.28 0.28 0.29 0.29 0.31 0.32 0.33 0.34", "r²SCAN, half a hole": "0.00 0.00 0.00 0.00 0.02 0.06 0.14 0.27 0.49 0.75 0.92 1.03 1.08 1.10 1.12 1.04 0.91 0.79 0.67 0.64 0.74 0.83 0.91 0.83 0.60 0.48 0.49 0.51 0.44 0.40 0.42 0.40 0.35 0.33 0.33 0.33 0.34 0.34 0.34 0.35 0.34", "LAK, whole hole": "0.00 0.00 0.00 0.00 0.01 0.05 0.11 0.24 0.53 0.88 1.01 1.01 1.05 1.02 0.88 0.71 0.60 0.53 0.48 0.50 0.60 0.69 0.66 0.54 0.41 0.34 0.35 0.39 0.37 0.33 0.33 0.34 0.31 0.29 0.30 0.29 0.29 0.30 0.31 0.32 0.33"}, "peaks_in_eV_(and_Mb)": {"r²SCAN, whole hole": "533.0 (1.06), 538.8 (0.71), 541.7 (0.40)", "r²SCAN, half a hole": "534.9 (1.12), 539.1 (0.91), 541.3 (0.51)", "LAK, whole hole": "534.1 (1.05), 538.6 (0.69), 541.7 (0.39)"}, "edge_eV": {"r²SCAN, whole hole": 531.62, "r²SCAN, half a hole": 531.45, "LAK, whole hole": 531.53}, "mean_energy_eV": {"r²SCAN, whole hole": 537.93, "r²SCAN, half a hole": 538.06, "LAK, whole hole": 537.87}}, "absorption_with_the_defect": {"cross-section_in_Mb_at_every_0.5_eV_from_528_eV": {"r²SCAN, whole hole": "0.00 0.00 0.00 0.00 0.03 0.10 0.21 0.39 0.57 0.62 0.61 0.65 0.68 0.73 0.77 0.74 0.66 0.64 0.68 0.71 0.79 0.89 0.81 0.60 0.49 0.47 0.47 0.42 0.38 0.37 0.35 0.32 0.31 0.31 0.32 0.35 0.36 0.36 0.36 0.32 0.30", "r²SCAN, half a hole": "0.00 0.00 0.00 0.02 0.08 0.15 0.25 0.41 0.54 0.59 0.64 0.65 0.68 0.75 0.80 0.82 0.77 0.76 0.76 0.76 0.89 1.12 1.07 0.83 0.68 0.64 0.60 0.53 0.50 0.47 0.43 0.40 0.38 0.37 0.39 0.41 0.41 0.41 0.37 0.33 0.34", "LAK, whole hole": "0.00 0.00 0.00 0.01 0.05 0.13 0.25 0.43 0.58 0.59 0.59 0.65 0.70 0.75 0.77 0.71 0.63 0.63 0.67 0.69 0.76 0.84 0.72 0.54 0.46 0.46 0.44 0.39 0.37 0.37 0.35 0.32 0.32 0.32 0.33 0.36 0.36 0.36 0.34 0.30 0.30"}, "peaks_in_eV_(and_Mb)": {"r²SCAN, whole hole": "535.0 (0.77), 538.6 (0.89), 546.0 (0.36)", "r²SCAN, half a hole": "535.4 (0.82), 538.7 (1.14), 546.3 (0.42)", "LAK, whole hole": "534.8 (0.77), 538.5 (0.84), 545.8 (0.36)"}, "edge_eV": {"r²SCAN, whole hole": 531.12, "r²SCAN, half a hole": 530.99, "LAK, whole hole": 531.01}, "mean_energy_eV": {"r²SCAN, whole hole": 538.32, "r²SCAN, half a hole": 538.53, "LAK, whole hole": 538.25}}, "change_from_the_perfect_film_eV": {"edge": {"r²SCAN, whole hole": -0.5, "r²SCAN, half a hole": -0.47, "LAK, whole hole": -0.52}, "mean energy": {"r²SCAN, whole hole": 0.4, "r²SCAN, half a hole": 0.46, "LAK, whole hole": 0.38}}, "run_times": ["r²SCAN ground state, with core levels and field gradients, in VASP, 2 runs (167 to 168 atoms): 525 to 666 s each on 16 vCPUs (AMD EPYC).", "r²SCAN single point with a core hole, and its absorption at that density, in VASP, 2 runs (167 to 168 atoms): 2,654 to 3,394 s each on 16 vCPUs (AMD EPYC, Intel Xeon).", "r²SCAN single point with half a core hole, and its absorption at that density, in VASP, 2 runs (167 to 168 atoms): 1,791 to 3,553 s each on 16 vCPUs (AMD EPYC, Intel Xeon).", "LAK single point with a core hole, and its absorption at that density, in VASP, 2 runs (167 to 168 atoms): 1,893 to 5,569 s each on 16 vCPUs (AMD EPYC).", "LAK ground state, with core levels and field gradients, in VASP, 2 runs (167 to 168 atoms): 565 to 937 s each on 16 vCPUs (AMD EPYC, Intel Xeon)."]}